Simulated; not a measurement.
{"formula": "V2MoFe", "space_group": "P4/mmm", "property": "optical response and colour of a metal", "method": {"name": "r²SCAN", "program": "dft", "known_error": "In our tests on 21 metals, its reflectance near 633 nm missed the measured one by 4 percentage points in the median, but by 19 to 28 in copper, TiN and AuAl₂, and in an earlier test by 38 in VN."}, "notes": ["The spectrum is that of independent particles, without local fields or spin–orbit coupling. The free electrons' damping isn't calculated, but taken as 0.1 eV. The transitions between bands are smeared by 0.1 eV, and their lifetimes, which would smooth peaks and dips, are left out.", "A reflectance is a flat surface's at normal incidence, and the colour is that of its mirror reflection in daylight. They and ε are means over polarisations. The film is free-standing and has that mean ε, and the sunlight is AM1.5G. The sphere is far smaller than the wavelength, and a value for a range is a mean over photon energy. The dip is the lowest clear local minimum from 390 to 750 nm, and its place is only rough.", "These are the figures of the magnetic order that is given, and can change much with that order. The plasma energy and colour can be far off if the moments are false.", "The lowest plasmon is taken as the first energy at which ε₁ rises through zero with an ε₂ under 2, or under 5 if that zero is sharp. The strongest peak of energy loss can lie far higher. Over 8 eV ε₁ often grazes zero, so the plasmon can be many eV wide, and another zero could have counted. Its energy hasn't been tested against measurement.", "The remaining notes are on the crystal's structure and ground state.", "r²SCAN puts the magnetic metals Cr, Fe and Co too low in energy beside many of their compounds, so one that has been made can seem unstable, most of all where that element is among its competing phases.", "r²SCAN can give a metal moments that are too large, or that the real one lacks, and can choose the wrong order."], "values": {"unscreened_plasma_energy_of_free_electrons_eV": 5.63, "least_unscreened_plasma_energy_over_polarisations_eV": 5.57, "polarisation_of_plasmon_and_onset": "none, as they are those of the mean ε", "lowest_plasmon_eV": 10.86, "interband_onset_eV": null, "reflectance_percent": {"450 nm": 57, "550 nm": 59, "633 nm": 58, "650 nm": 59}, "permittivity_at_633_nm": {"ε1": 4.6, "ε2": 31}, "dip_in_reflectance": {"wavelength_nm": 420, "reflectance_percent": 57}, "interband_ε2": {"0.5 eV": 43, "0.75 eV": 41, "1 eV": 41, "1.25 eV": 34, "1.5 eV": 32, "2 eV": 30, "3 eV": 25, "5 eV": 11}, "colour_CIELAB": {"L*": 81, "a*": -2, "b*": 1, "C*": 2}, "sunlight_absorbed_by_an_opaque_piece_percent": 38, "daylight_through_a_10_nm_film_percent": 13, "width_of_hyperbolic_range_eV": 0.0, "absorption_of_a_small_sphere_in_water_um2_per_um3": {"400 to 700 nm": 8.9, "700 to 1350 nm": 3.9}, "mean_interband_ε2_from_800_to_2500_nm": 38}, "structure": {"cell": {"a": 4.215, "c": 3.037}, "sites": [["V", "2e", 0, 0.5, 0.5], ["Mo", "1a", 0, 0, 0], ["Fe", "1c", 0.5, 0.5, 0]], "relaxed_in": "r²SCAN", "starting_structure": "a calculated one from the Open Quantum Materials Database"}, "ground_state": {"method": "r²SCAN", "program": "dft", "energy_above_hull_meV_per_atom": 39, "magnetic_order": "ferrimagnetic"}, "notes_on_the_results": {"notes": ["The free electrons' plasma energy is 5.63 eV (5.6 across c and 5.8 along c). The mean ε₁ first rises through zero at 1.29 eV, but with an ε₂ of 34 that is too damped to count as a plasmon. The lowest zero that is sharp, or has little loss, is the plasmon at 10.86 eV.", "The mean ε₂ of the transitions between bands is already over 1 at 0.3 eV, the lowest energy that is looked at, so no onset is given. A clear window, in which it stays under 1 just above the plasmon, is looked for only where the plasmon lies under 5 eV.", "The absorption of a small sphere of it in water has no strong, clear peak between 0.5 and 5 eV, but rises to 37 μm² per μm³ by 5 eV. The sphere's plasmon needs ε₁ near −3.5 and a small ε₂.", "From 2.37 eV to 2.97 eV, ε₁ is negative for one polarisation and positive for another, and that is the widest of several such stretches. But to count as hyperbolic it has to be larger in size than ε₂ in both, and no such range is 0.05 eV wide. Within that stretch it comes nearest at 2.62 eV, where ε is 1.8 + 27i across c and −1.8 + 26i along c.", "The remaining notes are on the crystal's structure and ground state.", "Another structure of this formula, one built by analogy with a form of V₂CrFe, in space group Fm-3m, lies 7 meV per atom below the crystal."]}, "run_times": {"this_property": ["r²SCAN single point with independent-particle optics (4 atoms, 3,630 k-points, 1,815-point k-mesh for the optics, 69 bands, k·p interpolation between the k-points, spin-polarised): 1.7 min on 4 vCPUs (Intel Xeon)."]}}